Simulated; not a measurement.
{"material": "amorphous SiO₂/largely crystalline HfO₂ with an oxide layer of 50% Nb and 50% Zr", "family": "dipole layers between amorphous silica and largely crystalline hafnia", "design": {"dopant": "Nb", "codopant": "Zr", "share": 50}, "added_cations_1e14_per_cm2": {"Nb": 3.63, "Zr": 3.63}, "method": "Learned potentials made this structure. NEP89 quenched the two films, and PET-MAD relaxed them, and then, with every mass set to 25 u, melted the middle of the stack at 5000 K, held it at 3200 K for 4.5 ps, cooled it to 1400 K in 9 ps and then to 100 K, and relaxed it. r²SCAN at 500 eV (PAW, Γ point, dipole correction) then relaxed it for up to 12 steps, towards 0.12 eV/Å. Atoms tagged 0 stayed where the potentials put them, and those tagged 2 moved as one body. The undoped stacks' and crystalline oxides' values were calculated beforehand in the DFT code, with the same PAW files. A threshold shift is the vacuum step of a blank, which is the same stack with a layer of HfO₂, less this stack's.", "check_against_measurements": "This method missed its check: for six elements, differences between mean shifts were 0.32 V off, where 0.25 was allowed and predicting no change gives 0.44. That supports a large change's direction, and not its size. The other quantities are unchecked. No measured shift was compared for Nb. No measured shift was compared for Zr.", "limits": "There is no silicon channel, gate metal or fixed charge, and the layer was put at the interface by hand. The potentials have no explicit long-range electrostatics. PET-MAD's energies favour large dipoles more than r²SCAN's do, so it probably exaggerates differences between layers. The slab's free faces can set its gap. The melt's height is fixed by an assumed volume for each oxide, which the added thickness mostly repeats.", "note": "This is one small glass. Its step scatters from glass to glass by 0.6 to 1.2 V, depending on the layer, so only the mean of many is a prediction. A state's shares are as the DFT code divides it among the atoms, and another division would give other shares.", "zero_of_the_shifts": "The blank only adds HfO₂ to HfO₂, which should shift nothing, yet its vacuum step lies 0.26 ± 0.05 V from that of the stack with no layer, for an unknown cause. So the zero of these shifts is unsure by about that much, and those from the blank were mostly more negative than the measured ones. This layer's mean shift is negative from the blank and positive from the stack with no layer, so the calculation doesn't show which way it moves a threshold.", "threshold_shift_of_all_cells_V": {"mean": -0.132, "standard_error": 0.067, "cells": 126, "mean_from_the_stack_with_no_layer": 0.133}, "r2SCAN": {"vacuum_step_hafnia_less_silica_eV": -0.805, "slab_gap_eV": 3.502, "highest_filled_state_shares": {"O": 0.95, "Si": 0.0, "Hf": 0.04, "Zr": 0.0, "Nb": 0.0}, "lowest_empty_state_shares": {"O": 0.32, "Si": 0.0, "Hf": 0.07, "Zr": 0.02, "Nb": 0.59}, "threshold_shift_V": -0.111, "largest_force_left_eV_per_angstrom": 0.097, "dopants": {"Nb": {"effective_coordination_number": 4.76, "oxygen_bond_angstrom": 1.905, "share_of_its_oxygens_on_Si": 0.25, "share_of_its_oxygens_on_Hf": 0.6}, "Zr": {"effective_coordination_number": 4.99, "oxygen_bond_angstrom": 2.064, "share_of_its_oxygens_on_Si": 0.22, "share_of_its_oxygens_on_Hf": 0.7}}, "Si_O_Si_bridges": 43, "oxygens_on_one_Si": 10, "O_O_bonds": 0}, "structure_from_the_learned_potentials": {"cell_angstrom": [10.5, 10.5, 30.0], "elements": "O O O O O O O O O O Si O O Si O Si O Si Si Si O O Si O Si Si O O O O O O O O O Si Si Si Si O O O O Si Si Si Si O O O O O O Si O Si Si Si O Si Si O O O Si O O O O O O O O O Hf O O Hf O O O O Hf Hf O Hf Hf O O O O O O O Hf Hf Hf O O O Hf O O O O Hf O O O O O Hf Hf O O O O Hf O O O Hf Hf O O Hf Hf O O O Hf O Hf O O Hf Hf O Hf O Hf O O O O O Zr O O O O O Nb O Nb O O Nb Zr O Zr Nb O O O O O O O Zr", "tags": "11111101011001100110110011000111111010000000110010101101010001010100000021221212222211112112111112211221111222121222221121212211222221111121221111111111111111111111111111", "positions_angstrom": [[2.206, 4.877, 11.04], [2.614, 7.272, 12.427], [7.208, 9.104, 12.422], [0.792, 0.285, 10.76], [9.749, 5.225, 11.366], [8.504, 8.602, 15.541], [4.453, 9.65, 6.994], [10.472, 6.926, 15.038], [8.537, 1.467, 6.546], [8.323, 7.239, 10.629], [3.182, 5.825, 11.953], [7.376, 3.233, 5.233], [0.946, 4.693, 7.235], [3.426, 4.901, 14.954], [5.699, 0.207, 10.881], [6.876, 3.673, 9.156], [5.668, 2.308, 6.758], [5.806, 9.288, 11.668], [1.802, 3.344, 10.706], [7.638, 4.477, 6.274], [7.496, 4.734, 10.189], [6.974, 2.119, 9.643], [7.037, 1.801, 6.018], [3.736, 7.984, 9.053], [0.234, 5.37, 15.225], [10.14, 10.193, 9.794], [4.227, 7.091, 6.647], [0.634, 2.072, 6.826], [2.06, 8.692, 7.128], [9.016, 9.718, 10.831], [3.523, 5.03, 13.344], [4.419, 6.092, 10.936], [8.573, 3.132, 12.574], [0.465, 3.003, 11.609], [9.326, 7.853, 12.942], [10.15, 5.696, 7.258], [8.501, 8.448, 11.703], [1.544, 3.213, 7.564], [5.978, 0.838, 9.405], [6.539, 0.26, 5.641], [0.088, 8.867, 8.96], [5.784, 6.479, 8.623], [7.687, 3.846, 7.772], [4.573, 2.698, 7.884], [3.235, 8.529, 13.306], [4.908, 7.136, 9.801], [0.469, 8.68, 7.378], [9.09, 5.178, 6.133], [5.843, 8.217, 10.482], [5.279, 3.87, 8.798], [4.715, 8.881, 12.755], [10.352, 9.984, 6.602], [2.798, 2.256, 11.422], [9.924, 4.006, 12.4], [9.738, 0.863, 8.733], [9.699, 8.242, 14.485], [5.798, 6.813, 7.016], [8.771, 5.758, 10.198], [4.536, 1.378, 8.84], [9.944, 0.983, 7.132], [3.575, 8.362, 7.464], [3.194, 8.238, 14.864], [6.461, 5.6, 6.187], [1.877, 5.157, 15.565], [6.073, 9.755, 6.857], [2.497, 9.91, 12.822], [9.519, 5.755, 8.752], [6.605, 8.215, 6.705], [3.15, 3.108, 7.223], [6.627, 10.364, 8.273], [1.504, 2.949, 9.152], [10.481, 7.232, 6.861], [4.689, 1.391, 22.95], [1.467, 4.957, 18.865], [1.187, 8.112, 24.34], [1.184, 9.366, 22.756], [1.26, 0.003, 19.253], [6.435, 5.528, 23.239], [5.924, 8.204, 17.079], [1.189, 6.641, 22.952], [6.435, 4.153, 24.709], [8.183, 9.368, 22.757], [9.936, 5.529, 23.239], [4.688, 2.861, 24.341], [3.251, 2.01, 17.587], [1.166, 3.841, 20.622], [8.291, 3.97, 20.666], [8.566, 5.141, 19.035], [8.186, 6.644, 22.949], [2.965, 5.231, 21.092], [2.85, 2.719, 20.789], [1.189, 4.115, 22.76], [1.066, 7.596, 19.17], [6.237, 8.097, 20.305], [2.811, 6.464, 19.425], [1.153, 9.096, 20.672], [5.001, 1.894, 16.201], [2.938, 1.713, 24.767], [2.936, 4.154, 24.718], [0.606, 2.419, 16.261], [9.801, 6.72, 19.441], [9.932, 1.714, 24.767], [2.938, 6.964, 24.767], [4.322, 0.184, 15.676], [6.322, 0.038, 21.094], [9.969, 1.096, 19.308], [9.582, 0.168, 17.358], [6.436, 9.404, 24.715], [8.187, 1.396, 22.941], [4.686, 6.643, 22.948], [1.164, 2.429, 18.953], [9.934, 0.278, 23.24], [4.88, 3.978, 20.627], [6.435, 6.962, 24.766], [9.936, 6.964, 24.765], [4.692, 9.367, 22.754], [4.683, 4.116, 22.758], [2.936, 0.278, 23.239], [9.754, 8.006, 20.949], [6.695, 2.805, 20.645], [1.185, 1.391, 22.956], [4.687, 9.291, 20.619], [4.688, 8.112, 24.339], [4.739, 2.101, 19.56], [2.937, 9.405, 24.708], [8.186, 2.862, 24.336], [6.632, 1.565, 18.98], [6.449, 5.188, 21.151], [8.186, 4.12, 22.754], [6.441, 1.711, 24.764], [8.185, 8.113, 24.34], [9.935, 4.156, 24.711], [6.439, 0.276, 23.239], [1.714, 10.088, 16.605], [10.074, 5.337, 21.067], [0.213, 0.504, 15.685], [7.932, 9.085, 20.64], [8.49, 8.079, 18.699], [1.186, 2.864, 24.344], [9.947, 2.721, 20.787], [2.937, 5.526, 23.244], [9.931, 9.406, 24.712], [9.969, 0.012, 21.052], [4.044, 10.165, 18.85], [3.605, 3.422, 15.593], [3.532, 7.434, 17.815], [7.836, 9.426, 17.226], [0.166, 9.496, 14.372], [4.501, 5.851, 15.702], [5.97, 2.088, 14.424], [6.48, 0.48, 17.214], [0.916, 1.483, 13.823], [7.778, 2.426, 14.181], [6.937, 5.689, 17.156], [5.302, 6.487, 17.313], [4.581, 5.33, 18.938], [8.053, 0.064, 19.274], [1.656, 0.953, 12.297], [1.845, 3.444, 17.171], [10.05, 4.851, 16.595], [3.418, 9.257, 16.633], [2.919, 1.285, 19.436], [2.935, 0.075, 21.135], [6.294, 3.0, 17.461], [10.472, 4.556, 13.827], [7.968, 3.862, 15.257], [8.757, 1.111, 14.904], [3.027, 8.014, 20.727], [8.496, 2.576, 18.71], [8.14, 4.105, 17.278]]}, "structure_after_r2SCAN": {"cell_angstrom": [10.5, 10.5, 30.0], "elements": "O O O O O O O O O O Si O O Si O Si O Si Si Si O O Si O Si Si O O O O O O O O O Si Si Si Si O O O O Si Si Si Si O O O O O O Si O Si Si Si O Si Si O O O Si O O O O O O O O O Hf O O Hf O O O O Hf Hf O Hf Hf O O O O O O O Hf Hf Hf O O O Hf O O O O Hf O O O O O Hf Hf O O O O Hf O O O Hf Hf O O Hf Hf O O O Hf O Hf O O Hf Hf O Hf O Hf O O O O O Zr O O O O O Nb O Nb O O Nb Zr O Zr Nb O O O O O O O Zr", "tags": "11111101011001100110110011000111111010000000110010101101010001010100000021221212222211112112111112211221111222121222221121212211222221111121221111111111111111111111111111", "positions_angstrom": [[2.257, 4.933, 10.912], [2.612, 7.283, 12.335], [7.256, 9.074, 12.394], [0.874, 0.293, 10.686], [9.77, 5.232, 11.326], [8.663, 8.602, 15.388], [4.453, 9.65, 6.994], [10.593, 6.892, 14.915], [8.537, 1.467, 6.546], [8.328, 7.254, 10.569], [3.215, 5.855, 11.862], [7.376, 3.233, 5.233], [0.946, 4.693, 7.235], [3.524, 4.889, 14.809], [5.729, 0.224, 10.895], [6.876, 3.673, 9.156], [5.668, 2.308, 6.758], [5.86, 9.279, 11.635], [1.881, 3.382, 10.665], [7.638, 4.477, 6.274], [7.487, 4.747, 10.18], [6.978, 2.119, 9.631], [7.037, 1.801, 6.018], [3.736, 7.984, 9.053], [0.341, 5.338, 15.101], [10.172, 10.204, 9.786], [4.227, 7.091, 6.647], [0.634, 2.072, 6.826], [2.06, 8.692, 7.128], [9.056, 9.749, 10.836], [3.565, 4.999, 13.201], [4.503, 6.138, 10.929], [8.649, 3.071, 12.422], [0.56, 3.024, 11.555], [9.407, 7.801, 12.832], [10.15, 5.696, 7.258], [8.543, 8.443, 11.652], [1.544, 3.213, 7.564], [5.978, 0.838, 9.405], [6.539, 0.26, 5.641], [0.088, 8.867, 8.96], [5.784, 6.479, 8.623], [7.687, 3.846, 7.772], [4.573, 2.698, 7.884], [3.281, 8.518, 13.211], [4.942, 7.179, 9.786], [0.469, 8.68, 7.378], [9.09, 5.178, 6.133], [5.903, 8.286, 10.381], [5.279, 3.87, 8.798], [4.791, 8.764, 12.691], [10.352, 9.984, 6.602], [2.912, 2.317, 11.35], [9.974, 3.984, 12.314], [9.738, 0.863, 8.733], [9.847, 8.21, 14.343], [5.798, 6.813, 7.016], [8.767, 5.761, 10.184], [4.536, 1.378, 8.84], [9.944, 0.983, 7.132], [3.575, 8.362, 7.464], [3.218, 8.221, 14.761], [6.461, 5.6, 6.187], [1.982, 5.139, 15.416], [6.073, 9.755, 6.857], [2.661, 9.935, 12.682], [9.519, 5.755, 8.752], [6.605, 8.215, 6.705], [3.15, 3.108, 7.223], [6.627, 10.364, 8.273], [1.504, 2.949, 9.152], [10.481, 7.232, 6.861], [4.81, 1.409, 22.707], [1.643, 4.915, 18.62], [1.308, 8.13, 24.097], [1.305, 9.384, 22.514], [1.378, -0.02, 19.045], [6.556, 5.546, 22.996], [6.064, 8.207, 16.901], [1.31, 6.659, 22.709], [6.556, 4.171, 24.467], [8.304, 9.386, 22.514], [10.057, 5.547, 22.997], [4.809, 2.878, 24.098], [3.356, 1.973, 17.39], [1.282, 3.843, 20.397], [8.416, 3.962, 20.434], [8.652, 5.147, 18.807], [8.307, 6.662, 22.706], [3.088, 5.232, 20.851], [2.937, 2.695, 20.606], [1.31, 4.133, 22.517], [1.177, 7.559, 18.944], [6.358, 8.097, 20.096], [2.936, 6.451, 19.178], [1.267, 9.066, 20.441], [5.098, 1.862, 16.034], [3.059, 1.731, 24.524], [3.057, 4.172, 24.475], [0.703, 2.373, 16.07], [9.898, 6.718, 19.206], [10.052, 1.732, 24.524], [3.059, 6.982, 24.524], [4.434, 0.158, 15.464], [6.431, 0.064, 20.831], [10.083, 1.088, 19.092], [9.695, 0.184, 17.169], [6.557, 9.422, 24.472], [8.308, 1.414, 22.698], [4.807, 6.661, 22.705], [1.277, 2.405, 18.753], [10.055, 0.296, 22.997], [5.012, 3.998, 20.405], [6.556, 6.98, 24.524], [10.057, 6.982, 24.523], [4.813, 9.385, 22.512], [4.804, 4.134, 22.516], [3.057, 0.296, 22.997], [9.871, 7.993, 20.721], [6.807, 2.818, 20.444], [1.306, 1.409, 22.714], [4.805, 9.285, 20.388], [4.809, 8.13, 24.096], [4.836, 2.111, 19.374], [3.058, 9.423, 24.466], [8.307, 2.88, 24.093], [6.73, 1.541, 18.827], [6.57, 5.203, 20.905], [8.307, 4.138, 22.511], [6.562, 1.729, 24.521], [8.306, 8.131, 24.098], [10.056, 4.174, 24.468], [6.56, 0.294, 22.996], [1.817, 10.123, 16.425], [10.195, 5.342, 20.82], [0.296, 0.467, 15.49], [8.057, 9.082, 20.414], [8.604, 8.09, 18.482], [1.307, 2.882, 24.101], [10.072, 2.722, 20.574], [3.058, 5.544, 23.001], [10.052, 9.423, 24.469], [10.065, -0.001, 20.817], [4.16, 10.158, 18.622], [3.701, 3.408, 15.432], [3.659, 7.424, 17.579], [7.939, 9.448, 17.035], [0.345, 9.434, 14.183], [4.616, 5.849, 15.498], [6.031, 2.093, 14.248], [6.557, 0.484, 17.033], [0.998, 1.476, 13.675], [7.85, 2.329, 14.004], [7.054, 5.669, 16.862], [5.442, 6.492, 17.102], [4.732, 5.351, 18.707], [8.161, 0.048, 19.044], [1.791, 0.964, 12.181], [1.944, 3.415, 16.962], [10.178, 4.801, 16.467], [3.518, 9.286, 16.495], [3.017, 1.293, 19.239], [3.069, 0.073, 20.901], [6.383, 2.989, 17.293], [10.556, 4.511, 13.726], [8.141, 3.744, 15.081], [8.804, 0.973, 14.693], [3.148, 8.013, 20.469], [8.596, 2.561, 18.528], [8.222, 4.063, 17.082]]}, "run_times": ["melt and quench of 2 cells with the learned potential PET-MAD, 64 runs (170 atoms): 2,002 to 7,638 s each on 4 vCPUs (AMD EPYC, Intel Xeon).", "r²SCAN relaxation, 128 runs (170 atoms): 120 to 1,322 s each on 16 vCPUs (AMD EPYC, Intel Xeon).", "HSE06 single point, 4 runs (170 atoms): 693 to 792 s each on 16 vCPUs (AMD EPYC)."]}